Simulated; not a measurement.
{"formula": "Ga2Al2GeO8", "space_group": "C2/m", "property": "band gap", "method": {"name": "HSE06, without phonons or spin–orbit coupling, but for the values that name the coupling", "program": "dft"}, "notes": ["HSE06's band edges were sought on its k-mesh, at points where the ground state's bands lie at or near their edges, and where its own levels pointed to a narrower gap. So a place that symmetry doesn't fix is usually taken from those bands, and is only rough.", "Coordinates of k are in the reciprocal axes of the conventional cell."], "structure": {"cell": {"a": 11.919, "b": 2.943, "c": 9.282, "beta": 125.06}, "sites": [["Ga", "4i", 0.4603, 0, 0.2836], ["Al", "4i", 0.2438, 0, 0.6362], ["Ge", "2a", 0, 0, 0], ["O", "4i", 0.1155, 0, 0.6905], ["O", "4i", 0.1596, 0, 0.2228], ["O", "4i", 0.3517, 0, 0.5364], ["O", "4i", 0.4339, 0, 0.0677]], "relaxed_in": "r²SCAN", "starting_structure": "a calculated one from the Open Quantum Materials Database"}, "values": {"band_gap_eV": 4.97, "gap_type": "indirect", "valence_top_at": "near k = (0.59, 0, −0.2)", "conduction_bottom_at": "Γ", "least_direct_gap_eV": 5.02, "least_direct_gap_at": "Γ", "band_gap_with_spin_orbit_eV": 4.97}, "ground_state": {"method": "r²SCAN", "program": "dft", "energy_above_hull_meV_per_atom": 5, "band_gap_eV": 3.79, "magnetic_order": "none"}, "notes_on_the_results": {"notes": ["Spin–orbit coupling doesn't change the gap in r²SCAN on this structure, and so is taken not to change HSE06's."], "on_the_method": {"known_error": "In our tests on crystals other than halides to which it gave 4 to 6 eV, HSE06 missed 14 measured band gaps by 0.4 eV on average, nearly always too narrow, and 28 edges of absorption by as much, either way."}}, "run_times": {"this_property": ["HSE06 single point with band energies (13 atoms, 48 k-points, bands at 3 k-points): 14 s on 16 vCPUs (AMD EPYC).", "r²SCAN+SOC single point with band energies (13 atoms, 81 k-points, with a search for the band edges over many further k-points): 18 s on 16 vCPUs (AMD EPYC).", "Together these used 8.5 vCPU-minutes.", "Of these, the runs added for a study of the band edges with spin–orbit coupling (methods run: r²SCAN+SOC) used 4.8 vCPU-minutes.", "A calculation may also rest on runs that weren't added for it."]}}